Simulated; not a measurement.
{"formula": "AuGaBrCl3", "space_group": "P1", "property": "effective masses", "method": {"name": "r²SCAN+rVV10 without spin–orbit coupling or phonons, as the bare bands' conductivity masses, averaged over each edge's carriers at 300 K", "program": "The DFT code and BoltzTraP2 26.3.1", "known_error": "In our tests against HSE06 with spin–orbit coupling, r²SCAN's mean masses were 8% off for the electrons of 12 semiconductors and 13% off for the holes of nine, which were mostly too light."}, "notes": ["A carrier's mass is the harmonic mean over directions.", "The distance to the next band is the least at one k-point, among the states within 0.1 eV of the edge.", "Spin–orbit coupling on its heavy atoms can change the masses markedly.", "Coordinates of k are in the reciprocal axes of the conventional cell.", "The remaining notes are on the crystal's structure and ground state.", "In our tests on compounds of Rh, Ir, Pd, Pt or Au with oxygen or a halogen, the gap in r²SCAN+rVV10 was typically 30 to 50% narrower than HSE06's, which may itself be too wide.", "With spin–orbit coupling a gap in r²SCAN+rVV10 is usually too narrow, so it needn't be nearer the real one than the gap without."], "caution": "The crystal's structure or ground state is in some doubt; see the notes after the results.", "structure": {"cell": {"a": 5.142, "b": 6.087, "c": 6.602, "alpha": 114.64, "beta": 110.67, "gamma": 94.09}, "sites": [["Au", "1a", 0, 0, 0], ["Ga", "1a", 0.1434, 0.6527, 0.3009], ["Br", "1a", 0.725, 0.3084, 0.0101], ["Cl", "1a", 0.0245, 0.975, 0.5081], ["Cl", "1a", 0.2831, 0.7264, 0.0401], ["Cl", "1a", 0.4669, 0.538, 0.5163]], "relaxed_in": "r²SCAN+rVV10", "starting_structure": "a calculated one from the Open Quantum Materials Database"}, "values": {"electron_mass_mₑ": 0.48, "electron_masses_by_direction_mₑ": {"along [1−10]": 0.28, "at 8° from the normal to the ab plane": 0.68, "at 13° from [110]": 0.83}, "electron_density_of_states_mass_mₑ": 0.53, "effective_density_of_conduction_states_at_300_K_per_cm3": 9.6e+18, "conduction_bottom_at": "Γ", "distance_to_the_next_conduction_band_eV": 1.13, "hole_mass_mₑ": 1.2, "hole_masses_by_direction_mₑ": {"at 10° from the normal to the ab plane": 0.65, "at 21° from [110]": 1.7, "at 20° from a": 2.4}, "hole_density_of_states_mass_mₑ": 2.1, "effective_density_of_valence_states_at_300_K_per_cm3": 7.6e+19, "valence_top_at": "near k = (0.26, −0.27, 0.5)", "distance_to_the_next_valence_band_eV": 0.68}, "ground_state": {"method": "r²SCAN+rVV10", "program": "dft", "energy_above_hull_meV_per_atom": 61, "magnetic_order": "none"}, "notes_on_the_results": {"notes": ["The remaining notes are on the crystal's structure and ground state.", "The crystal's relaxation moved far from the starting structure."]}, "run_times": {"this_property": ["r²SCAN+rVV10 single point with band energies, 5 runs (6 atoms, 64 k-points): from 5 s (bands at 270 k-points) to 15 s (bands at 320 k-points) on 16 vCPUs, summing to 51 s.", "r²SCAN+rVV10 single point with band energies (6 atoms, 64 k-points, bands at 1 k-point): 21 s on 4 vCPUs (Intel Xeon).", "BoltzTraP2, band interpolation and Boltzmann transport (6 atoms, 2 bands, 696 irreducible k-points): 9 s on 4 vCPUs (Intel Xeon).", "Together these used 16 vCPU-minutes."]}}